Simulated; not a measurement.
{"formula": "Ba2ZnTcO6", "space_group": "Fm-3m", "property": "relaxed structure and formation energy", "method": {"name": "r²SCAN", "program": "dft", "known_error": "On oxides and halides in our tests, it missed measured formation enthalpies by 0.07 eV per atom and volumes by 1% on average. Its competing phases and elements may have used any of our builds. Put on one zero, their energies agreed within 0.13 meV per atom in nine of ten, but about one magnetic run in fifty ended in another state."}, "notes": ["A learned potential took the relaxation's first steps, and DFT finished it. No distortion of lower symmetry was looked for, except any that an order of spins or orbitals brings, so the crystal may be unstable against one.", "The hull is built from a list of measured and predicted phases of these elements, in the same method. Most of those were relaxed by a learned potential and then loosely by DFT, which in a few left the potential's cell as it was.", "In our tests the cohesive energies of 22 transition metals missed by 0.4 eV per atom on average, and a compound carries its elements' errors in proportion.", "The density takes Tc's mass number as 98.", "The states at the Fermi level are averaged over about 0.1 eV.", "The formation energy is relative to bcc Ba, hcp Zn, hcp Tc and O₂ molecules.", "Our list of phases has no other structure of this formula, so none was compared.", "Technetium has no stable isotope, so this crystal is radioactive.", "Without a U, r²SCAN can turn an insulating oxide or halide with moments into a metal.", "r²SCAN can give a metal moments that are too large, or that the real one lacks, and can choose the wrong order."], "caution": "Some of these results are doubtful; see the notes after them.", "structure": {"cell": {"a": 8.08}, "sites": [["Ba", "8c", 0.25, 0.25, 0.25], ["Zn", "4a", 0, 0, 0], ["Tc", "4b", 0.5, 0.5, 0.5], ["O", "24e", 0.2621, 0, 0]], "relaxed_in": "r²SCAN", "before_relaxation": {"source": "a calculated one from the Open Quantum Materials Database", "space_group": "Fm-3m", "cell": {"a": 8.118}, "sites": [["Ba", "8c", 0.25, 0.25, 0.25], ["Zn", "4a", 0, 0, 0], ["Tc", "4b", 0.5, 0.5, 0.5], ["O", "24e", 0.2609, 0, 0]]}}, "values": {"formation_energy_eV_per_atom": -2.303, "energy_above_hull_meV_per_atom": 0, "cohesive_energy_eV_per_atom": 5.19, "band_gap_eV": 0.0, "states_at_fermi_level_per_eV_per_atom": 0.44, "unenhanced_sommerfeld_coefficient_mJ_per_K2_per_mol_of_atoms": 1.04, "density_g_per_cm3": 6.72, "volume_Å3_per_atom": 13.19, "magnetic_order": "ferromagnetic", "kind_of_order_is_decided_in_this_method": true, "net_moment_μB_per_formula_unit": 1.0, "dimensions_of_bonding": 3, "is_polar": false, "nearest_neighbours_Å": {"Tc–O": 1.92, "Zn–O": 2.12, "Ba–O": 2.86}, "neighbours": {"Ba": "12 O at 2.86 Å [BaO₁₂ cuboctahedron]", "Zn": "6 O at 2.12 Å [ZnO₆ octahedron]", "Tc": "6 O at 1.92 Å [TcO₆ octahedron]", "O": "1 Tc at 1.92 Å, 1 Zn at 2.12 Å (Tc–O–Zn 180°) and 4 Ba at 2.86 Å"}, "shortest_distances_of_other_pairs_Å": {"Ba–Zn": 3.5, "Ba–Tc": 3.5}, "lowest_mixture_of_other_formulas": [{"formula": "Ba2TcO5", "space_group": "Pnma", "share_of_atoms": 0.8, "formation_energy_eV_per_atom": -2.466, "structure_is_by_analogy": true}, {"formula": "ZnO", "space_group": "P6_3mc", "share_of_atoms": 0.2, "formation_energy_eV_per_atom": -1.636, "structure_is_from": "the Materials Project"}], "energy_above_that_mixture_meV_per_atom": -3}, "notes_on_the_results": {"notes": ["Through its 12 O, Ba shares faces with 6 Ba, 4 Zn and 4 Tc, and corners with 12 Ba. Through its 6 O, Zn shares faces with 8 Ba, and corners with 6 Tc. Through its 6 O, Tc shares faces with 8 Ba, and corners with 6 Zn.", "The relaxed crystal is itself among the listed phases, one from OQMD.", "The Tc ions lie on a symmetry axis and, by a rough count from the net moment, may have their d level partly filled. Uniform strains that split it led to no clearly lower state, but no run started from a Jahn–Teller distortion that alternates from ion to ion. So r²SCAN could have missed a gap that needs such a distortion, or an order of the orbitals or charges."]}, "run_times": {"relaxation_and_ground_state": ["The learned potential PET-MAD, first guess at the structure, which DFT may not use (10 atoms): 11 s on 4 vCPUs (AMD EPYC).", "r²SCAN single point, 13 runs: from 3 s (10 atoms, 5×5×5 k-mesh, light settings) to 26 s (20 atoms, 108 k-points, spin-polarised, light settings) on 4 vCPUs, summing to 2.0 min.", "r²SCAN single point, 4 runs (spin-polarised): from 6 s (40 atoms, 64 k-points, light settings) to 32 s (20 atoms, 512 k-points) on 16 vCPUs, summing to 67 s.", "r²SCAN relaxation, 4 runs (spin-polarised): from 5 s (10 atoms, 7×7×7 k-mesh, 5 steps) to 29 s (40 atoms, 100 k-points, 5 steps) on 16 vCPUs, summing to 58 s.", "r²SCAN single point with band energies (10 atoms, 1,024 k-points, bands at 72 k-points, spin-polarised): 18 s on 16 vCPUs (Intel Xeon).", "r²SCAN single point with band energies (10 atoms, 1,024 k-points, bands at 16 k-points, spin-polarised): 21 s on 4 vCPUs (Intel Xeon).", "Together these used 48 vCPU-minutes."]}}